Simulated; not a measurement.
{"formula": "CuHgF4", "space_group": "I4/mcm", "property": "refractive index and optical absorption", "method": {"name": "r²SCAN by independent particles, moved to HSE06's gap, without excitons, local fields, phonons or spin–orbit coupling", "program": "dft", "known_error": "We have no test on magnets, and in our tests on 54 other crystals with direct gaps over 1.2 eV, it missed the refractive index measured below the gap by 3% on average."}, "notes": ["The onsets share the error of HSE06's gap. In our tests on 44 magnetic insulators of 3d metals, HSE06 missed the measured gap, mostly an edge of absorption, by 0.7 eV on average, and was usually too wide.", "The remaining notes are on the crystal's structure and ground state.", "r²SCAN can choose the wrong magnetic order, or give one to a crystal that really has none."], "caution": "Some of these results are doubtful; see the notes after them.", "structure": {"cell": {"a": 5.441, "c": 10.43}, "sites": [["Cu", "4d", 0, 0.5, 0], ["Hg", "4a", 0, 0, 0.25], ["F", "16l", 0.178, 0.678, 0.1252]], "relaxed_in": "r²SCAN", "starting_structure": "a calculated one, made by putting other elements into a structure from the Materials Project or the Crystallography Open Database and relaxing it with the learned potential PET-OMat"}, "values": {"refractive_index_at_long_wavelengths": 1.68, "electronic_permittivity": 2.81, "refractive_index_at_589_nm": 1.7, "refractive_index_at_589_nm_by_polarisation": {"across c": 1.69, "along c": 1.73}, "birefringence_at_long_wavelengths": 0.031, "birefringence_at_589_nm": 0.036, "abbe_number": 39, "onset_of_direct_absorption_at_1_per_μm_eV": 4.4, "onset_above_band_gap_eV": 0.61, "onset_of_direct_absorption_at_10_per_μm_eV": 4.56, "direct_absorption_at_589_nm_per_μm": 0, "efficiency_of_an_ideal_solar_cell_0.5_μm_thick_by_direct_absorption_percent": 0.0}, "ground_state": {"method": "r²SCAN", "program": "dft", "energy_above_hull_meV_per_atom": 0, "magnetic_order": "antiferromagnetic"}, "notes_on_the_results": {"notes": ["Every transition is moved up by 2.08 eV, which makes the least direct gap 3.86 eV, as in HSE06. The band gap in HSE06 is 3.78 eV, and without phonons nothing is absorbed between the two.", "The transition across r²SCAN's least direct gap is forbidden or nearly so: its Kane energy 2|p|²/m is under 0.01 eV. The first transition at that point whose mean Kane energy is 1 eV or more lies 2.21 eV higher.", "Direct absorption that is under 1 per μm, but can still matter in a thick piece, begins at the least direct gap of 3.86 eV.", "Some polarisation reaches 1 per μm at 4.35 eV, and at 4.48 eV all of them do, a spread of 0.13 eV. By axis, it is first reached at 4.48 eV across c and 4.35 eV along c. In between, the strongest absorption falls back to 2.0 per μm, at 4.47 eV.", "Up to 11 eV, the mean ε₂, smoothed by 0.1 eV, has 5 peaks, of which the lowest in energy and the most prominent are 0.58 at 4.6 eV, 2.6 at 6.6 eV, 2.0 at 7.8 eV and 1.5 at 9.9 eV.", "The shift exceeds the gap that it corrects, so the strength of the absorption near the edge is uncertain. Where that absorption is strong, the index is uncertain too, even at long wavelengths. In a magnet one shift for all transitions is crude, and those within an ion's own shell, which colour many such crystals, are missing. If p, d or f levels of Hg form a band edge, spin–orbit coupling mixes them, which can brighten a weak or forbidden transition, though not one that parity forbids, and can shrink the spread between polarisations.", "The remaining notes are on the crystal's structure and ground state.", "Without a U, the gap in r²SCAN of a compound with moments on an open d shell can be several times too narrow."]}, "run_times": {"this_property": ["HSE06 single point with band energies (24 atoms, 32 k-points, bands at 1 k-point, spin-polarised): 90 s on 16 vCPUs (Intel Xeon).", "r²SCAN single point with independent-particle optics (24 atoms, 128 k-points, 203 bands, k·p interpolation between the k-points, spin-polarised): 57 s on 16 vCPUs (AMD EPYC).", "r²SCAN single point with independent-particle optics (24 atoms, 128 k-points, 1 k-point for the optics, 34 empty bands, spin-polarised): 20 s on 16 vCPUs (Intel Xeon).", "Together these used 45 vCPU-minutes."]}}